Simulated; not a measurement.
{"material": "amorphous Ta₉₅Hf₅ oxide", "family": "amorphous high-κ oxides", "design": {"base": "Ta", "second": "Hf", "second_percent": 5, "third": null, "third_percent": 0, "fourth": null, "fourth_percent": 0, "nitrogen": 0}, "nominal_atomic_percent": {"Hf": 1.44, "O": 71.22, "Ta": 27.34}, "method": "The learned potential PET-MAD-S 1.6 cooled 6 melts of about 100 atoms (starting temperature 4100 to 4400 K) at 91 to 97 K/ps, with its pressure corrected to DFT's, to 45% of their starting temperature, and then to 300 K in a few ps. r²SCAN+rVV10 then relaxed each glass's atoms and volume at 0 K. Springs kept the hot anions from pairing. So fast a quench leaves more disorder than a real glass has, and the composition may really crystallise or unmix. VASP then calculated the cells in r²SCAN+rVV10 at one k-point, without spin. A cell counts as relaxed if no force is over 0.15 eV/Å. A learned potential proposes how the ions follow a strain or a field, and directions in which it slides are pinned. That can leave one cell's modulus a fifth too high. The moduli are Voigt's averages, an upper bound. Neighbours are counted within 1.32 times the cation's usual distance to its three nearest anions, and their means are over the cations. The mean bond length averages each kind of bond's median. The formation energy is from the elements' crystals and molecules, whose runs had their own cutoff and k-meshes, with no correction. The electrons' responses are plain r²SCAN's. The spectrum is of independent electrons on a finer mesh, with the empty bands raised by HSE06's shift. Tauc's line is fitted where α is 30,000 to 200,000 per cm, and no gap is given where it ends well below the cells' lowest transitions. The index is at 633 nm, from ε∞ in a finite field, with that spectrum's dispersion.", "check_against_measurements": {"summary": "Against measurements on dense films and bulk glasses of oxides and oxynitrides, this method's mean error, and its root-mean-square error in a change, were: density 1% low and 5% (45 cases); Young's modulus 18% low and 21% (29 cases); index 1% high and 3% (34 cases); dielectric constant κ 3% low and 37% (76 cases); Tauc gap 13% low and 23% (31 cases, and 1 with no value). Over amorphous materials of all sorts, they were 1% high and 2% for 50 bond lengths, and 1% high and 13% for 53 coordination numbers. No formation energy or thermal conductivity was compared.", "properties": {"density": {"bar": "met", "least_change_taken_as_resolved": "12%"}, "Young's modulus": {"bar": "missed, with an error in a change of 21% (23% among films), against a bar of 11% and 64% for predicting no change", "least_change_taken_as_resolved": "26%"}, "refractive index": {"bar": "missed, with an error in a change of 4.1% among films, against a bar of 3.5% and 19% for predicting no change", "least_change_taken_as_resolved": "7%"}, "dielectric constant κ": {"bar": "missed, with an error in a change of 37% (45% among films), against a bar of 15% and 90% for predicting no change", "least_change_taken_as_resolved": "57%"}, "Tauc gap": {"bar": "missed, with an error in a change of 23%, against a bar of 9% and 39% for predicting no change", "least_change_taken_as_resolved": "26%"}, "mean bond length": {"bar": "missed, with an error in a change of 2.7% among films, against a bar of 2% and 22% for predicting no change", "least_change_taken_as_resolved": "4%"}, "mean coordination number": {"bar": "missed, with an error in a change of 13% (15% among films), against a bar of 10% and 69% for predicting no change", "least_change_taken_as_resolved": "17%"}}}, "density_g_per_cm3": {"mean": 7.657, "standard_error": 0.113, "cells": 6}, "youngs_modulus_gpa": {"mean": 107.378, "standard_error": 7.875, "cells": 6}, "refractive_index": {"mean": 2.135, "standard_error": 0.021, "cells": 4}, "static_dielectric_constant": {"mean": 20.441, "standard_error": 1.088, "cells": 4}, "tauc_gap_ev": {"mean": 4.628, "standard_error": 0.048, "cells": 4}, "mean_coordination": {"mean": 5.785, "standard_error": 0.054, "cells": 6}, "mean_bond_length_angstrom": {"mean": 1.973, "standard_error": 0.007, "cells": 6}, "formation_energy_ev_per_atom": {"mean": -3.056, "standard_error": 0.012, "cells": 6}, "reuss_lower_bound_on_youngs_modulus_gpa": 101.86, "neighbours": {"Hf": {"O": {"number": 6.375, "median_distance_angstrom": 2.078}}, "O": {"Hf": {"number": 0.12, "median_distance_angstrom": 2.078}, "Ta": {"number": 2.216, "median_distance_angstrom": 1.967}}, "Ta": {"O": {"number": 5.756, "median_distance_angstrom": 1.967}}}, "spectrum": {"note": "Near and below the gap it includes the defect states that so fast a quench leaves.", "photon_energy_ev": [3.6, 4.1, 4.6, 5.1, 5.6, 6.1, 6.6, 7.1, 7.6], "epsilon_2": [0.0, 0.0, 0.053, 0.76, 2.853, 5.027, 5.803, 5.735, 5.128]}, "notes_on_the_results": {"remarks": ["HSE06's highest filled and lowest empty levels at Γ, which may be a defect's, lie 4.37, 4.52, 4.70, 4.36 eV apart in the cells. It puts the six levels on each side of the gap 1.06 eV further apart, on average, than r²SCAN does.", "Tauc's line is fitted to the cells' mean r²SCAN spectrum of independent electrons, raised by that much, where α is 30,000 to 200,000 cm⁻¹. α first reaches 10,000 cm⁻¹ at 4.75 eV and 100,000 cm⁻¹ at 5.20 eV.", "The cells' own indices are 2.125, 2.193, 2.094, 2.127, and those cells' mean density is 7.756 g/cm³."]}, "run_times": ["melt and quench on the learned potential PET-MAD-S 1.6 (with VASP's single points, to correct its pressure), 6 runs (97 to 101 atoms): 2,884 to 8,196 s each on 4 vCPUs (AMD EPYC, Intel Xeon).", "r²SCAN+rVV10 relaxation in VASP, 6 runs (97 to 101 atoms): 329 to 1,320 s each on 16 vCPUs (AMD EPYC, Intel Xeon).", "r²SCAN response to a field in VASP, 4 runs (97 to 101 atoms): 1,518 to 3,167 s each on 16 vCPUs (AMD EPYC).", "r²SCAN+rVV10 force constants in VASP, 4 runs (97 to 101 atoms): 563 to 844 s each on 16 vCPUs (AMD EPYC).", "r²SCAN+rVV10 elastic constants in VASP, 6 runs (97 to 101 atoms): 601 to 1,693 s each on 16 vCPUs (AMD EPYC).", "HSE06 levels in VASP, 4 runs (97 to 101 atoms): 226 to 315 s each on 16 vCPUs (AMD EPYC).", "r²SCAN optical spectrum in VASP, 4 runs (97 to 101 atoms): 556 to 889 s each on 16 vCPUs (AMD EPYC)."]}